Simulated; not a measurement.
{"formula": "Li2SrNpF8", "space_group": "C2", "property": "band gap", "method": {"name": "HSE06, without phonons or spin–orbit coupling", "program": "dft", "known_error": "We have no test on such magnets, and in our tests on four magnetic dioxides of actinides HSE06 missed the measured gap by 0.3 eV on average."}, "notes": ["Spin–orbit coupling, which is left out, splits a partly filled f shell, and may change this gap markedly.", "Coordinates of k are in the reciprocal axes of the conventional cell.", "The remaining notes are on the crystal's structure and ground state.", "A partly filled 5f shell has several states in r²SCAN, and a calculation can end in one that is up to 0.1 eV per atom above the lowest, with another gap and another ranking of the magnetic orders.", "The ground state's moments on neptunium are the spins alone, without the orbital moments that spin–orbit coupling brings. The real moments on neptunium, and their order, may be quite different, or they may vanish.", "r²SCAN puts the filled 5f levels of neptunium too high and the empty ones too low, so the real gap may be much wider than r²SCAN's, as it was by 1.5 to 2 eV in our tests of three dioxides.", "r²SCAN can choose the wrong magnetic order, or give one to a crystal that really has none."], "caution": "The crystal's structure or ground state is in some doubt; see the notes after the results.", "structure": {"cell": {"a": 7.388, "b": 11.366, "c": 5.216, "beta": 134.09}, "sites": [["Li", "2a", 0, 0, 0], ["Li", "2b", 0, 0.2355, 0.5], ["Sr", "2a", 0, 0.4928, 0], ["Np", "2b", 0, 0.7462, 0.5], ["F", "4c", 0.1363, 0.904, 0.8651], ["F", "4c", 0.1646, 0.3129, 0.3865], ["F", "4c", 0.2258, 0.5824, 0.5811], ["F", "4c", 0.2241, 0.6684, 0.0513]], "relaxed_in": "r²SCAN", "starting_structure": "a calculated one from the Alexandria database"}, "values": {"band_gap_eV": 4.06, "gap_type": "direct", "valence_top_at": "zone-boundary point k = (1, 0, −0.5)", "conduction_bottom_at": "zone-boundary point k = (1, 0, −0.5)", "least_direct_gap_eV": 4.06, "band_gap_with_spin_orbit_eV": null}, "ground_state": {"method": "r²SCAN", "program": "dft", "energy_above_hull_meV_per_atom": 8, "band_gap_eV": 1.72, "band_gap_with_spin_orbit_eV": 1.55, "magnetic_order": "ferromagnetic", "kind_of_order_is_decided_in_this_method": false}, "notes_on_the_results": {"notes": ["Both edges belong to the majority spin.", "The conduction bands are as low at the zone-boundary point k = (0.5, 0.5, 0), to within 0.01 eV.", "HSE06 with spin–orbit coupling isn't set up here for magnets. The change that the coupling makes in r²SCAN would leave a gap of 3.89 eV, but what it does to this partly filled shell there needn't hold in HSE06.", "The remaining notes are on the crystal's structure and ground state.", "The magnetic order is undecided, since the lowest states are too close to rank with confidence."]}, "run_times": {"this_property": ["HSE06 single point with band energies, 2 runs (12 atoms, 45 k-points, bands at 6 k-points, spin-polarised): 2.4 to 3.2 min each on 16 vCPUs (AMD EPYC).", "PBEsol+U single point, 2 runs (12 atoms, 16 k-points, spin-polarised): 13 to 24 s each on 4 vCPUs (Intel Xeon).", "PBEsol+U search for the lowest filling of the orbitals (12 atoms, 16 k-points, spin-polarised, light settings): 51 s on 4 vCPUs (Intel Xeon).", "Together these used 96 vCPU-minutes."]}}